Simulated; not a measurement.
{"series": "Ta(CH3O)5* + H* → Ta(CH3O)4* + CH3OH*, on the clean faces of conductors", "what_changes": "the face", "about": "These values are gathered from the members' own records, and the series may have further members that aren't given here. A pair of members is compared in the methods that have both. The methods disagree on it if two put it in opposite orders, each by more than any stated margin, and it's otherwise too close to tell if one is within that margin. Signs are counted likewise. A percentage is null where the mean size is within the margin. Agreement between methods doesn't show that they're right.", "quantities": [{"quantity": "the reaction's energy, in eV", "methods_and_checks": ["Plane-wave PAW DFT. rev-vdW-DF2 made the structures and vibrations, from starts that learned potentials proposed, and r²SCAN+rVV10, optB88-vdW and RPBE are single points on those structures. optB88-vdW is close kin to rev-vdW-DF2, so their agreement shows little, and RPBE has no dispersion, so it binds large fragments too weakly. A star marks what is adsorbed. Each fragment is alone in its cell on a clean face, where a film that grows is crowded and rough. Energies are electronic, with no zero-point energy unless they say so. Against 9 binding energies of H, O and small molecules on Ru, Rh and Ir, derived from measurements, the mean absolute error was 0.33 eV (29% of the mean size) in rev-vdW-DF2, 0.49 (43%) in r²SCAN+rVV10, 0.33 (29%) in optB88-vdW and 0.29 (25%) in RPBE. In rev-vdW-DF2, all of them were too strong. RPBE's error is mostly that of NH₃ and two alkanes, which it binds too weakly or not at all. In rev-vdW-DF2, 7 differences between them of over 0.2 eV (0.61 on average) were 25% off, and 100% had the right sign. So rev-vdW-DF2 missed our pass mark (0.2 eV and 25%, with differences under 50% off and 85% right in sign). Trends between faces are barely tested. No measured case had a halogen, a precursor or a large ligand, or was on Mo or a compound. In all 26 whole reactions that were checked against tabulated enthalpies (of metal halides, carbonyls and RuO₄), all four methods put the way from the gaseous precursor to the film too far uphill, by a mean 1.6 to 1.9 eV a molecule (47% to 57% of the mean size). Their spread doesn't show this error, and how it's shared among the steps is unknown."], "members": [{"member": "Al₃Ta(110)", "rev-vdW-DF2": 0.65, "r²SCAN+rVV10": 0.73, "optB88-vdW": 0.75, "RPBE": 0.6}, {"member": "TaSi₂(10-12)", "rev-vdW-DF2": 0.37, "r²SCAN+rVV10": 0.5, "optB88-vdW": 0.35, "RPBE": -0.63}, {"member": "ε-TaN(10-11)", "rev-vdW-DF2": 0.46, "r²SCAN+rVV10": 0.48, "optB88-vdW": 0.51, "RPBE": 0.36}]}, {"quantity": "the barrier, as the rise from the reactants to the highest of them, the top and the products, in eV"}]}